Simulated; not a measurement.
{"formula": "Rb3PuF6", "space_group": "P2_1/c", "property": "magnetic ground state among collinear orders", "method": {"name": "r²SCAN+U (U = 1 eV on Pu)", "program": "dft", "known_error": "Our tests don't give its error for the magnetic order of a compound of Np or Pu, and it can choose the wrong order, or give one to a crystal that really has none."}, "notes": ["The moments are spins alone, and a site's is that within a sphere whose radius is about 0.4 of its atom's shortest bond.", "The values with spin–orbit coupling rest on a further run, with no atom moved and the spins started along c. All the others leave it out. A small change in an actinide's spin doesn't show that the coupling matters little.", "The moments on plutonium are the spins alone, without the orbital moment, which opposes the spin and is usually as large or larger. The real moments on plutonium, and their order, may be quite different, or they may vanish. With five 5f electrons plutonium's real moment is about 1 μB at most, and with six it is zero, so a larger spin here doesn't mean a larger real moment.", "With spin–orbit coupling a gap in r²SCAN+U is usually too narrow, so it needn't be nearer the real one than the gap without."], "caution": "Some of these results are doubtful; see the notes after them.", "structure": {"cell": {"a": 6.673, "b": 6.918, "c": 11.541, "beta": 124.71}, "sites": [["Rb", "2a", 0, 0, 0], ["Rb", "4e", 0.2256, 0.0527, 0.7477], ["Pu", "2d", 0.5, 0, 0.5], ["F", "4e", 0.1728, 0.1854, 0.4406], ["F", "4e", 0.2485, 0.7367, 0.4252], ["F", "4e", 0.4002, 0.0651, 0.2756]], "relaxed_in": "r²SCAN+U (U = 1 eV on Pu)", "starting_structure": "a calculated one from the Alexandria database"}, "values": {"magnetic_order": "ferromagnetic", "kind_of_order_is_decided_in_this_method": false, "net_moment_μB_per_formula_unit": 5.0, "magnetisation_T": 0.27, "site_moments_μB": {"Pu": 4.37}, "with_spin_orbit": {"sizes_of_spin_moments_μB": {"Pu": 4.23}, "net_spin_moment_μB_per_formula_unit": 4.86}, "without_it_on_the_same_k_points": {"sizes_of_spin_moments_μB": {"Pu": 4.37}, "net_spin_moment_μB_per_formula_unit": 5.0}}, "ground_state": {"method": "r²SCAN+U", "program": "dft", "energy_above_hull_meV_per_atom": 32}, "notes_on_the_results": {"notes": ["The lowest orders that were compared lie within 1 meV per magnetic atom of each other, so in this method the crystal would order only below about 10 K, if at all, unless other pairs of spins couple more strongly.", "The magnetic order is undecided, since the lowest states are too close to rank with confidence. One of them has opposed spins and no net moment, and the values are for another.", "This is the lowest state found from eight collinear starts. An order that turns over less often, as with two layers up and two down, or unevenly, as with one spin in four, lies closer to parallel spins, at 0.0 meV per Pu with the full k-points, but isn't counted as the best other state.", "The electrons with a U may settle in several states, and this is the lowest that a search found in this cell."]}}